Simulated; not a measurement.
{"formula": "LiMgBi", "space_group": "F-43m", "property": "spin–orbit splittings at the band edges", "method": {"name": "r²SCAN with spin–orbit coupling", "program": "dft", "known_error": "In our tests on 11 semiconductors with no atom heavier than tellurium, r²SCAN's split-off energies were typically 5% under the measured ones (in Carrier and Wei, arXiv:cond-mat/0403409), while its gaps are usually too narrow, and its spin splittings have had only one test against measurement (Sakano et al., arXiv:1205.3005)."}, "notes": ["The bands, and so the gap, were made self-consistent with spin–orbit coupling, with no atom moved.", "The remaining notes are on the crystal's structure and ground state.", "The ground state's two gaps alone don't show whether spin–orbit coupling has inverted the bands.", "Without spin–orbit coupling, the gap in r²SCAN+rVV10 of a compound of Pb, Bi or Po can be far wider than the real one, as it is in PbTe and Bi₂Te₃.", "With spin–orbit coupling a gap in r²SCAN+rVV10 is usually too narrow, unless the bands are inverted, so it needn't be nearer the real one than the gap without."], "caution": "Some of these results are doubtful; see the notes after them.", "values": {"r²SCAN_gap_without_the_coupling_eV": 1.13, "r²SCAN_gap_with_the_coupling_eV": 0.56, "valence_top_at": "Γ", "conduction_bottom_at": "Γ", "valence_split_off_energy_eV": 2.07, "valence_spin_splitting_meV": 0, "conduction_spin_splitting_meV": 0, "conduction_spin_splitting_coefficient_α_eV_Å": "under 0.05"}, "measured": ["Measured: band gap 0.4 eV (antifluorite type)."], "structure": {"cell": {"a": 6.751}, "sites": [["Li", "4a", 0, 0, 0], ["Mg", "4b", 0.5, 0.5, 0.5], ["Bi", "4c", 0.25, 0.25, 0.25]], "relaxed_in": "r²SCAN+rVV10", "starting_structure": "a calculated one from the Materials Project"}, "ground_state": {"method": "r²SCAN+rVV10", "program": "dft", "energy_above_hull_meV_per_atom": 0, "magnetic_order": "none"}, "notes_on_the_results": {"notes": ["In so narrow a gap the coupling may have inverted the bands, which this calculation doesn't check.", "Without the coupling, the valence edge at Γ is a threefold level. With it, the edge there is fourfold, counting spins, and a twofold level lies 2.07 eV lower, which is the split-off energy.", "Without the coupling, the conduction edge isn't a threefold level that lies clear of the other bands, so it gets no split-off energy.", "Spins at the valence edge: the band's two branches lie within 1 meV of each other. At Γ the level is fourfold, or nearly, so no one linear coefficient describes it.", "Spins at the conduction edge: the band's two branches lie within 1 meV of each other. Near Γ they have no splitting that is linear in k, or one with a coefficient under 0.05 eV Å."]}, "run_times": {"this_property": ["r²SCAN single point, 2 runs (3 atoms): 4 s (5×5×5 k-mesh) and 4 s (8×8×8 k-mesh) on 4 vCPUs (AMD EPYC).", "r²SCAN single point with band energies, 4 runs (3 atoms, 5×5×5 k-mesh): from 4 s (bands at 47 k-points) to 4 s (bands at 11 k-points) on 4 vCPUs (AMD EPYC), summing to 16 s.", "r²SCAN+SOC single point with band energies (3 atoms, 5×5×5 k-mesh, with a search for the band edges over many further k-points): 7 s on 4 vCPUs (AMD EPYC).", "Together these used 2.1 vCPU-minutes."]}}